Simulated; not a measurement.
{"formula": "Ca2PdGa12", "space_group": "P4/mmm", "property": "orbital make-up of the electronic states", "method": {"name": "r²SCAN, with Löwdin's projections of the states", "program": "our DFT code", "known_error": "In our tests on 61 crystals, our DFT code and VASP agreed within 0.05 eV on a centre and 1 point on a share nine times in ten, but another choice of orbitals often changes a share by 10 to 60% of itself, and typically moves a centre by 0.1 eV, or by 0.3 for an early metal's d and 0.7 for a metal's p."}, "notes": ["Our DFT code projects the states on free atoms' orbitals, made orthogonal by Löwdin's method, and our own script averages over energy, so counts and shares are approximate.", "A shell's centre is the mean energy of the middle 80% of its filled states, over all its element's atoms, and its marks are the means around their 10% and 90% points. Its count includes its share of the bonds, so a formally empty shell has one too.", "Energies are from the Fermi level, and states are counted down to −12 eV, or −17 for Ga 4s and Ga 4p. A shell may have gaps between its marks, so its centre is a mean and needn't be a level. Weight in a distant band can pull a mark far out, and the centre too.", "Densities of states are of both spins, and are converged to about 5%, except beside narrow peaks and in dips. Those at the Fermi level are averaged over about 0.1 eV, so beside a steep edge they take in its tail.", "The rest of the states lies in shells that aren't named, such as most elements' outer s, or in no orbital, as between the atoms. Most metals' empty p shells aren't projected on, so their neighbours' counts and shares take in part of that weight.", "The empty d shell of Ca is projected on for the shares, and not for the counts.", "The d shell of Ca is wide enough to take in part of the neighbours' states, so its weight at the Fermi level can be too high."], "values": {"filled_shells": {"Pd 4d": {"electrons_per_atom": 9.2, "centre_eV": -4.09, "lower_mark_eV": -5.8, "upper_mark_eV": -2.4}, "Ga 4s": {"electrons_per_atom": 1.1, "centre_eV": -6.76, "lower_mark_eV": -10.1, "upper_mark_eV": -2.3}, "Ga 4p": {"electrons_per_atom": 2.2, "centre_eV": -3.59, "lower_mark_eV": -8.4, "upper_mark_eV": -0.8}}, "states_at_the_fermi_level_per_eV_per_atom": 0.25, "mean_states_per_eV_per_atom_in_ranges_from_the_fermi_level": {"−1.5 to 0 eV": 0.32, "−0.3 to 0 eV": 0.26, "0 to 0.3 eV": 0.21, "0 to 1.5 eV": 0.28}, "shares_at_the_fermi_level_percent": {"Ga 4p": 68, "Ca 3d": 14, "Ga 4s": 13, "Pd 4d": 2, "the rest": 3}, "states_at_the_fermi_level_per_eV_per_atom_of_its_element": {"Ca 3d": 0.26, "Pd 4d": 0.071, "Ga 4s": 0.04, "Ga 4p": 0.21}}, "structure": {"cell": {"a": 4.263, "c": 15.897}, "sites": [["Ca", "2g", 0, 0, 0.2482], ["Pd", "1a", 0, 0, 0], ["Ga", "2h", 0.5, 0.5, 0.182], ["Ga", "2h", 0.5, 0.5, 0.3353], ["Ga", "4i", 0, 0.5, 0.089], ["Ga", "4i", 0, 0.5, 0.4228]], "relaxed_in": "r²SCAN", "starting_structure": "a calculated one from the Alexandria database"}, "ground_state": {"method": "r²SCAN", "program": "our DFT code", "energy_above_hull_meV_per_atom": 4, "magnetic_order": "none"}, "notes_on_the_results": {"notes": ["Within 1.5 eV of the Fermi level the density of states, per eV and atom and averaged over about 0.1 eV, is highest (0.47) at the upper end of that range. Within 1.5 eV of the Fermi level it is lowest (0.17) at +0.30 eV.", "The remaining notes are on the crystal's structure and ground state.", "The crystal's relaxation began in space group P4/nbm with 30 atoms in the primitive cell, and ended within 0.03 Å of the higher symmetry of space group P4/mmm."]}, "run_times": {"this_property": ["Our DFT code, r²SCAN single point with density of states, 2 runs (15 atoms, 192 k-points, 1,280-point k-mesh for the density of states): 18 to 22 s each on 16 vCPUs (AMD EPYC).", "Of these, the runs added for the analysis of the shells (methods run: r²SCAN) used 4.8 vCPU-minutes.", "Of these, the runs added for the analysis of the Fermi level (methods run: r²SCAN) used 5.9 vCPU-minutes.", "A calculation may also rest on runs that weren't added for it."]}}